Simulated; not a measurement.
{"fragment": "Al(CH3)F2", "formula": "AlCH3F2", "face": "Pt(111)", "about": "Part of a network of reactions for the thermal atomic layer deposition of Pt on itself. The slab was cut from the crystal at rev-vdW-DF2's lattice (a = 3.954 Å), and is 6.8 Å thick, with its lowest 50% of atoms held. In rev-vdW-DF2's tests of this slab with Cl, CO and an adatom, a finer k-mesh than the energies' moved an energy of adsorption by up to 0.02 eV (1.5%), a wider cell (where the site was the same) by 0.03 eV (1.7%), and more held layers by 0.04 eV (2.7%), where the percentages are of those energies' mean size.", "method": "Plane-wave PAW DFT. rev-vdW-DF2 made the structures and vibrations, from starts that learned potentials proposed, and r²SCAN+rVV10, optB88-vdW and RPBE are single points on those structures. optB88-vdW is close kin to rev-vdW-DF2, so their agreement shows little, and RPBE has no dispersion, so it binds large fragments too weakly. A star marks what is adsorbed. Each fragment is alone in its cell on a clean face, where a film that grows is crowded and rough. Energies are electronic, with no zero-point energy unless they say so. The slab is Pt76, with its lowest 38 atoms held, in a cell of 1.29 nm² by 25 Å, with a dipole correction. Its k-mesh is 2×2 shifted for structures and 3×3 shifted for energies, which are extrapolated from a Gaussian smearing of 0.2 eV. Each energy had a search for lower electronic states. rev-vdW-DF2's also tested for a magnet, and the other methods have spin only where it found one. Free molecules and solids were relaxed in rev-vdW-DF2 too, in cells and meshes of their own, and each method has one cutoff for them and the slab. Atoms count as bonded within 1.22 times the sum of their covalent radii plus 0.1 Å, and hollows of different stacking aren't told apart. Wavenumbers are with the slab held still, so by the reduced mass the stretch of a bond to one of its atoms is too low, by up to about half where that atom is much the lighter.", "search": "The learned potential PET-MAD relaxed 112 starts, which were made by docking it at random sites. It then tried 64 changes to the lowest. Another learned potential relaxed 144 more starts. DFT relaxed 3 of the proposed structures.", "known_errors": ["Against 9 binding energies of H, O and small molecules on Ru, Rh and Ir, derived from measurements, the mean absolute error was 0.33 eV (29% of the mean size) in rev-vdW-DF2, 0.49 (43%) in r²SCAN+rVV10, 0.33 (29%) in optB88-vdW and 0.29 (25%) in RPBE. In rev-vdW-DF2, all of them were too strong. RPBE's error is mostly that of NH₃ and two alkanes, which it binds too weakly or not at all. In rev-vdW-DF2, 7 differences between them of over 0.2 eV (0.61 on average) were 25% off, and 100% had the right sign. So rev-vdW-DF2 missed our pass mark (0.2 eV and 25%, with differences under 50% off and 85% right in sign). Trends between faces are barely tested. No measured case had a halogen, a precursor or a large ligand, or was on Mo or a compound.", "In all 26 whole reactions that were checked against tabulated enthalpies (of metal halides, carbonyls and RuO₄), all four methods put the way from the gaseous precursor to the film too far uphill, by a mean 1.6 to 1.9 eV a molecule (47% to 57% of the mean size). Their spread doesn't show this error, and how it's shared among the steps is unknown.", "A random 75 early fragments were searched again, about three times as hard and from another seed. In rev-vdW-DF2 that found a state over 0.1 eV lower (3% of a mean formation energy) in 6 of them, by at most 0.8 eV. The larger ones among them had had about 50 to 65 starts on PET-MAD, where later ones have 112."], "adsorption_energy_eV": {"reaction": "Al(CH3)F2(g) → Al(CH3)F2*", "rev-vdW-DF2": -1.76, "r²SCAN+rVV10": -2.2, "optB88-vdW": -1.78, "RPBE": -0.85, "range": "1.35 eV, 82% of their mean size (0.44 eV without RPBE)", "signs": "agree"}, "formation_energy_eV": {"reaction": "Al(solid) + CH4(g) + 2 HF(g) → Al(CH3)F2* + 1.5 H2(g)", "rev-vdW-DF2": -3.81, "r²SCAN+rVV10": -4.22, "optB88-vdW": -4.12, "RPBE": -2.73, "range": "1.49 eV, 40% of their mean size (0.41 eV without RPBE)", "signs": "agree"}, "desorption": {"about": "Whole, by detailed balance with an ideal gas, assuming that every collision sticks with no barrier, on 15 sites a nm². It may react sooner. The adsorbate's atoms vibrate harmonically on a rigid slab, with imaginary modes and those under 50 cm⁻¹ raised to that, which understates the entropy of what is loosely bound.", "°C": [200, 300, 400], "rev-vdW-DF2_zero_point_change_on_adsorbing_eV": 0.03, "free_energy_of_adsorption_at_10_Pa_eV": {"rev-vdW-DF2": [-0.45, -0.19, 0.06], "r²SCAN+rVV10": [-0.89, -0.63, -0.38], "optB88-vdW": [-0.47, -0.21, 0.04], "RPBE": [0.46, 0.71, 0.97]}, "log10_rate_constant_per_s": {"rev-vdW-DF2": [-0.8, 2.2, 4.3], "r²SCAN+rVV10": [-5.5, -1.6, 1.1], "optB88-vdW": [-1.1, 2.0, 4.2], "RPBE": [8.8, 10.2, 11.1], "range": [14.3, 11.8, 10.0], "range_without_RPBE": [4.7, 3.8, 3.2]}}, "in_rev-vdW-DF2": {"bonded": "Al to 2 Pt; C to 1 Pt", "bonds_to_the_slab_Å": {"Al1–Pt(s)": [2.41, 2.64], "C2–Pt(s)": [2.12]}, "own_bonds_Å": {"C2–H3": 1.1, "C2–H4": 1.1, "C2–H5": 1.1, "Al1–F6": 1.67, "Al1–F7": 1.67}, "bader_charge_e": 0.64, "bader_charges_e": {"Al1": 2.4, "C2": -0.2, "H3": 0.06, "H4": 0.06, "H5": 0.05, "F6": -0.86, "F7": -0.86}, "work_function_eV": {"clean": 5.95, "with_it": 6.24}, "d_band_centre_of_the_bonded_atoms_when_clean_eV": -2.18, "largest_move_of_a_slab_atom_Å": 0.33, "wavenumbers_cm-1": "14 72 76 93 110 142 177 181 219 309 458 721 751 789 831 1201 1394 1403 2900 2971 3030", "poses_and_their_eV_above_it_on_the_structures_mesh": [["Al to 2 Pt; C to 1 Pt", 0.0], ["Al to 3 Pt", 0.76]], "structure_Å": "Al1 0.00 0.00 2.20; C2 -0.37 2.53 2.32; H3 0.58 2.35 2.84; H4 -1.23 2.10 2.85; H5 -0.52 3.63 2.28; F6 -1.36 -0.30 3.12; F7 1.44 0.08 3.05; Pt(s) 0.05 -1.03 0.02; Pt(s) -0.29 1.84 0.32"}, "notes_on_the_results": {"doubts": ["It is 0.76 eV higher in rev-vdW-DF2 in the lowest pose found with no bond past the usual limit."]}, "run_times": ["a search for a fragment's poses with the learned potential PET-MAD (83 atoms): 605 s on 16 vCPUs (Intel Xeon).", "relaxations with a learned potential, and not DFT (83 atoms): 27 s on one shared H100.", "rev-vdW-DF2 relaxation of a slab, 4 runs (76 to 83 atoms): 85 to 215 s each on 16 vCPUs (AMD EPYC, Intel Xeon).", "rev-vdW-DF2 single point on a slab, with a search for lower electronic states, 3 runs (76 to 83 atoms): 26 to 747 s each on 16 vCPUs (AMD EPYC).", "r²SCAN+rVV10 single point on a slab, with a search for lower electronic states, 2 runs (76 to 83 atoms): 201 to 486 s each on 16 vCPUs (AMD EPYC, Intel Xeon).", "optB88-vdW single point on a slab, with a search for lower electronic states, 2 runs (76 to 83 atoms): 106 to 181 s each on 16 vCPUs (AMD EPYC, Intel Xeon).", "RPBE single point on a slab, with a search for lower electronic states, 2 runs (76 to 83 atoms): 88 to 153 s each on 16 vCPUs (Intel Xeon).", "rev-vdW-DF2 force constants of an adsorbate by finite differences in the DFT code, 2 runs (83 atoms): 416 to 887 s each on 16 vCPUs (AMD EPYC)."]}